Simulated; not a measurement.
{"formula": "Sc2Ag3In3", "space_group": "Pmmm", "property": "orbital make-up of the electronic states", "method": {"name": "r²SCAN, with Löwdin's projections of the states", "program": "our DFT code", "known_error": "In our tests on 61 crystals, our DFT code and VASP agreed within 0.05 eV on a centre and 1 point on a share nine times in ten, but another choice of orbitals often changes a share by 10 to 60% of itself, and typically moves a centre by 0.1 eV, or by 0.3 for an early metal's d and 0.7 for a metal's p."}, "notes": ["Our DFT code projects the states on free atoms' orbitals, made orthogonal by Löwdin's method, and our own script averages over energy, so counts and shares are approximate.", "A shell's centre is the mean energy of the middle 80% of its filled states, over all its element's atoms, and its marks are the means around their 10% and 90% points. Its count includes its share of the bonds, so a formally empty shell has one too.", "Energies are from the Fermi level, and states are counted down to −12 eV, or −17 for Sc 3d, In 5s and In 5p. A shell may have gaps between its marks, so its centre is a mean and needn't be a level. Weight in a distant band can pull a mark far out, and the centre too.", "Densities of states are of both spins, and are converged to about 5%, except beside narrow peaks and in dips. Those at the Fermi level are averaged over about 0.1 eV, so beside a steep edge they take in its tail.", "The rest of the states lies in shells that aren't named, such as most elements' outer s, or in no orbital, as between the atoms. Most metals' empty p shells aren't projected on, so their neighbours' counts and shares take in part of that weight.", "The d shell of Sc is wide enough to take in part of the neighbours' states, so its weight in the filled states and at the Fermi level can be too high.", "These states are calculated without spin–orbit coupling, which would split In 5p."], "values": {"filled_shells": {"Sc 3d": {"electrons_per_atom": 1.9, "centre_eV": -1.58, "lower_mark_eV": -5.5, "upper_mark_eV": -0.1}, "Ag 4d": {"electrons_per_atom": 9.8, "centre_eV": -4.99, "lower_mark_eV": -5.6, "upper_mark_eV": -4.1}, "In 5s": {"electrons_per_atom": 1.2, "centre_eV": -5.65, "lower_mark_eV": -8.3, "upper_mark_eV": -1.6}, "In 5p": {"electrons_per_atom": 2.5, "centre_eV": -2.85, "lower_mark_eV": -6.5, "upper_mark_eV": -0.5}}, "states_at_the_fermi_level_per_eV_per_atom": 0.69, "mean_states_per_eV_per_atom_in_ranges_from_the_fermi_level": {"−1.5 to 0 eV": 0.52, "−0.3 to 0 eV": 0.65, "0 to 0.3 eV": 0.7, "0 to 1.5 eV": 0.51}, "shares_at_the_fermi_level_percent": {"Sc 3d": 55, "In 5p": 25, "Ag 4d": 5, "In 5s": 3, "the rest": 12}, "states_at_the_fermi_level_per_eV_per_atom_of_its_element": {"Sc 3d": 1.51, "Ag 4d": 0.093, "In 5s": 0.052, "In 5p": 0.47}}, "structure": {"cell": {"a": 4.291, "b": 4.41, "c": 8.651}, "sites": [["Sc", "2q", 0, 0, 0.247], ["Ag", "1b", 0.5, 0, 0], ["Ag", "2t", 0.5, 0.5, 0.2453], ["In", "1d", 0.5, 0, 0.5], ["In", "1e", 0, 0.5, 0], ["In", "1g", 0, 0.5, 0.5]], "relaxed_in": "r²SCAN", "starting_structure": "a calculated one from the Alexandria database"}, "ground_state": {"method": "r²SCAN", "program": "our DFT code", "energy_above_hull_meV_per_atom": 89, "magnetic_order": "none"}, "notes_on_the_results": {"notes": ["Within 1.5 eV of the Fermi level the density of states, per eV and atom and averaged over about 0.1 eV, is highest (0.74) at +0.05 eV. It stays above half of that from −2.43 to +1.38 eV, which reaches beyond those 1.5 eV. Within 1.5 eV of the Fermi level it is lowest (0.33) at the upper end of that range."]}, "run_times": {"this_property": ["Our DFT code, r²SCAN single point with density of states (8 atoms, 256 k-points, 1,800-point k-mesh for the density of states): 33 s on 16 vCPUs (Intel Xeon)."]}}